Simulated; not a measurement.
{"formula": "Y3Mg3RhAu2", "space_group": "P-62m", "property": "optical response and colour of a metal", "method": {"name": "r²SCAN", "program": "dft", "known_error": "In our tests on 21 metals, its reflectance near 633 nm missed the measured one by 4 percentage points in the median, but by 19 to 28 in copper, TiN and AuAl₂, and in an earlier test by 38 in VN."}, "notes": ["The spectrum is that of independent particles, without local fields or spin–orbit coupling. The free electrons' damping isn't calculated, but taken as 0.1 eV. The transitions between bands are smeared by 0.1 eV, and their lifetimes, which would smooth peaks and dips, are left out.", "A reflectance is a flat surface's at normal incidence, and the colour is that of its mirror reflection in daylight. They and ε are means over polarisations. The film is free-standing and has that mean ε, and the sunlight is AM1.5G. The sphere is far smaller than the wavelength, and a value for a range is a mean over photon energy. The dip is the lowest clear local minimum from 390 to 750 nm, and its place is only rough.", "r²SCAN puts the filled d bands of Au too high, so any transitions from them begin too low, in a true metal by some tenths of an eV.", "The lowest plasmon is taken as the first energy at which ε₁ rises through zero with an ε₂ under 2, or under 5 if that zero is sharp. The strongest peak of energy loss can lie far higher."], "structure": {"cell": {"a": 7.414, "c": 4.176}, "sites": [["Y", "3f", 0.4027, 0, 0], ["Mg", "3g", 0.7621, 0, 0.5], ["Rh", "1a", 0, 0, 0], ["Au", "2d", "1/3", "2/3", 0.5]], "relaxed_in": "r²SCAN", "starting_structure": "a calculated one from the Open Quantum Materials Database"}, "values": {"unscreened_plasma_energy_of_free_electrons_eV": 3.43, "least_unscreened_plasma_energy_over_polarisations_eV": 2.67, "polarisation_of_plasmon_and_onset": "along c", "lowest_plasmon_eV": 5.04, "interband_onset_eV": null, "reflectance_percent": {"450 nm": 50, "550 nm": 59, "633 nm": 59, "650 nm": 58}, "permittivity_at_633_nm": {"ε1": -5.8, "ε2": 16}, "dip_in_reflectance": {"wavelength_nm": 400, "reflectance_percent": 45}, "interband_ε2": {"0.5 eV": 85, "0.75 eV": 65, "1 eV": 38, "1.25 eV": 19, "1.5 eV": 15, "2 eV": 16, "3 eV": 8.6, "5 eV": 4.8}, "plasmonic_quality_−ε1/ε2_at_633_nm": 0.35, "colour_CIELAB": {"L*": 81, "a*": 0, "b*": 8, "C*": 8}, "sunlight_absorbed_by_an_opaque_piece_percent": 37, "daylight_through_a_10_nm_film_percent": 33, "width_of_hyperbolic_range_eV": 0.0, "absorption_of_a_small_sphere_in_water_um2_per_um3": {"400 to 700 nm": 25, "700 to 1350 nm": 6.5}, "mean_interband_ε2_from_800_to_2500_nm": 41}, "ground_state": {"method": "r²SCAN", "program": "dft", "energy_above_hull_meV_per_atom": 21, "magnetic_order": "none"}, "notes_on_the_results": {"notes": ["The free electrons' plasma energy is 3.43 eV (2.7 across c and 4.6 along c). The plasmon is given for light polarised along c, where the crystal conducts best. That polarisation's ε₁ first rises through zero at 3.11 eV, but with an ε₂ of 5.4 that is too damped to count as a plasmon. The lowest zero that is sharp, or has little loss, is the plasmon at 5.04 eV. By axis, the lowest plasmons are: none under 8 eV (a zero at 4.81 eV is too damped) across c and 5.04 eV (a zero at 3.11 eV is too damped) along c.", "For light polarised along c, the ε₂ of the transitions between bands is already over 1 at 0.3 eV, the lowest energy that is looked at, so no onset is given. A clear window, in which it stays under 1 just above the plasmon, is looked for only where the plasmon lies under 5 eV.", "At 633 nm, by axis, ε is −3.5 + 17i across c and −10 + 15i along c. Depending on the polarisation, it reflects 55% across c and 66% along c, a contrast of 10 points by the unrounded values.", "The absorption of a small sphere of it in water has no strong, clear peak between 0.5 and 5 eV, but rises to 69 μm² per μm³ by 5 eV. The sphere's plasmon needs ε₁ near −3.5 and a small ε₂.", "From 4.13 eV to 4.79 eV, ε₁ is negative for one polarisation and positive for another, and that is the widest of several such stretches. But to count as hyperbolic it has to be larger in size than ε₂ in both, and no such range is 0.05 eV wide. Within that stretch it comes nearest at 4.44 eV, where ε is −1.2 + 4.8i across c and 1.2 + 5.4i along c."]}, "run_times": {"this_property": ["r²SCAN single point with independent-particle optics (9 atoms, 396 k-points, 139 bands, k·p interpolation between the k-points): 84 s on 4 vCPUs (AMD EPYC)."]}}